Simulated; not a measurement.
{"material": "amorphous Hf₂Si₂O₅N₂", "defect": "Br in place of O", "method": "These results are calculated by density functional theory, in the hybrid HSE06 unless a key names another functional. The film is modelled by 6 periodic cells, with no surface, which were chosen from 12 for a low energy, a wide gap and few dangling bonds. First the learned potential PET-MAD-S 1.6 quenched them from the melt at about 70 K/ps, with springs to keep hot anions from pairing. r²SCAN then aged each by keeping whichever of over 100 local disturbances lowered it, and r²SCAN+rVV10 relaxed it to zero stress. Plain r²SCAN then relaxed its atoms once more. Each site is a random O atom of a cell. The film only relaxes about the defect, and isn't melted or annealed with it, so an impurity that was there during growth may be bonded otherwise. Our plane-wave PAW DFT code relaxed each charge at fixed volume and spin, first in r²SCAN (500 eV) from distorted starts and from the neighbouring charges' structures, and then in HSE06 (450 eV) from the best of those, at Γ. Spin–orbit coupling and zero-point motion are left out. Charged cells have Kumagai and Oba's correction, and vertical levels that of Gake et al., both in our own code, with the film's dielectric constants from perturbation theory in r²SCAN, at Γ in one to three of its cells.", "known_error": "In our tests, mostly on vacancies, H and main-group guests in oxides and nitrides, a site's thermodynamic level in HSE06 moved by 0.05 eV in VASP at the same structures (root mean square), by 0.2 in a cell four times as large, and by 0.2 with 60% more starts, which moved a mean of six sites by 0.1. Most hardly moved, and a few by 1 eV or more. Those starts moved HSE06's vertical levels by 0.4 eV, and formation energies in both HSE06 and r²SCAN by 0.2, apart from two sites in Si₃N₄. Where we compared them, HSE06's gaps of such cells lay from about 1.5 eV under measured ones (SiO₂ and AlN) to about 1 over (Nb₂O₅), so whether a level near an edge is in a real film's gap isn't settled.", "check_against_measurements": "We found no measured level of an identified defect in an amorphous nitride. In HSE06, eleven vertical levels in amorphous oxides were 0.9 eV from measured absorption, photoemission and detrapping energies (root mean square), which misses our bar of 0.6, though an absorption also has the attraction that these leave out. The error in a change was 1.2 eV, against 2.1 for predicting none. HSE06's thermodynamic levels in two silicate glasses failed against redox potentials in melts: under 80% of pairs were in order, and changes were worse than predicting none. A melt compensates each charge and these cells don't, and the errors follow the defect's charge, by about 1 eV for each unit.", "warnings": [], "definitions": "A level is the Fermi level at which two relaxed charges are equal in energy, whatever barrier lies between them. A vertical level keeps the atoms of its first charge, and has no attraction between electron and hole. Each method's edges are its own highest filled and lowest empty levels of the same cell with nothing added. They can be tail states, and they and the film's own traps can lie on the miscoordinated atoms that a fast quench leaves. U is the level at which a charge gains an electron less that at which it loses one. It is given only at sites where every carrier is on or beside the defect, so its mean needn't be the difference of the mean levels. A carrier counts as spread if under about half of it lies in a sphere of 15 atoms' volume. So small a cell can't hold a shallow, hydrogen-like state. A state with no unpaired electron is spin-restricted. Each method has its own state of each charge, which is the lowest that it found, except that one with a spread carrier has to be 0.7 eV lower to count, and one with a carrier trapped elsewhere 0.5 eV. Charges that weren't tried can be lower, as the film itself can trap further carriers. A bond is any contact within 0.45 Å of the covalent radii's sum that no third atom bridges at over 80°. Formation energies have the Fermi level at the method's own valence edge, and exchange atoms with solid Br₂ and O₂ molecules. They leave out what the glass itself gained, where undoing the defect shows a gain. An atom's spin or share is that in its Voronoi cell.", "charges_tried": ["+1", "0", "−1"], "site": "6 of 6", "place_angstrom": [1.57, 3.82, 7.44], "bonds_of_the_O_that_was_there_in_r2scan": "Si at 1.65, Si at 1.67, Hf at 2.76 Å", "the_host_cells_atoms_by_number_of_bonds_in_r2scan": {"Hf": {"5": 5, "6": 11, "7": 4}, "N": {"3": 12, "4": 8}, "O": {"2": 18, "3": 31, "4": 1}, "Si": {"4": 18, "5": 2}}, "structure_before_relaxing_made_from_the_r2scan_host": {"lattice_angstrom": [[11.024, -0.077, -0.093], [-0.079, 11.324, 0.432], [-0.09, 0.417, 10.899]], "positions_angstrom": {"Hf1": [6.09, 1.53, 8.98], "Hf2": [8.43, 10.49, 3.09], "Hf3": [1.58, 3.59, 2.9], "Hf4": [5.06, 10.51, 1.46], "Hf5": [4.3, 9.34, 9.01], "Hf6": [10.62, 0.95, 1.78], "Hf7": [9.83, 2.17, 5.11], "Hf8": [8.04, 10.81, 10.85], "Hf9": [10.64, 4.67, 10.72], "Hf10": [9.04, 4.27, 2.69], "Hf11": [8.97, 3.08, 8.25], "Hf12": [4.2, 6.08, 1.06], "Hf13": [1.22, 7.35, 8.74], "Hf14": [5.39, 2.86, 1.69], "Hf15": [4.66, 0.62, 5.71], "Hf16": [7.58, 7.58, 1.77], "Hf17": [5.88, 6.02, 4.32], "Hf18": [6.83, 9.03, 6.54], "Hf19": [0.62, 0.16, 7.28], "Hf20": [3.32, 4.26, 9.53], "N21": [4.47, 4.18, 0.36], "N22": [9.35, 8.42, 0.52], "N23": [6.38, 4.64, 5.89], "N24": [2.34, 3.89, 4.8], "N25": [6.11, 8.58, 8.34], "N26": [2.77, 8.55, 7.94], "N27": [10.35, 4.59, 8.78], "N28": [3.22, 1.87, 6.71], "N29": [10.28, 10.21, 2.36], "N30": [0.1, 7.03, 10.56], "N31": [4.55, 11.36, 8.29], "N32": [3.53, 11.46, 4.35], "N33": [8.59, 0.63, 0.89], "N34": [2.95, 11.33, 1.57], "N35": [6.99, 7.4, 5.27], "N36": [7.08, 9.57, 1.71], "N37": [0.62, 6.29, 7.1], "N38": [1.99, 0.59, 9.16], "N39": [8.11, 6.02, 3.23], "N40": [8.09, 1.12, 8.86], "O41": [8.86, 3.36, 10.31], "O42": [8.59, 8.53, 3.56], "O43": [5.82, 3.94, 3.45], "O44": [9.76, 11.42, 6.86], "O45": [5.31, 10.02, 5.45], "O46": [4.89, 7.45, 10.23], "O47": [0.99, 9.53, 0.45], "O48": [0.25, 1.16, 10.98], "O49": [2.34, 5.95, 9.48], "O50": [0.98, 5.07, 1.56], "O51": [7.14, -0.26, 6.49], "O52": [7.63, 3.17, 1.69], "O53": [4.08, 6.22, 5.09], "O54": [8.42, 1.95, 6.56], "O55": [4.57, 9.25, 2.95], "O56": [10.68, 3.61, 3.78], "O57": [8.69, 10.21, 8.87], "O58": [9.91, 6.76, 5.06], "O59": [10.83, 1.75, 8.39], "O60": [9.41, 0.84, 3.57], "O61": [9.27, 7.57, 8.9], "O62": [6.63, 5.94, 8.47], "O63": [1.45, 6.4, 4.51], "O64": [0.75, 8.58, 5.9], "O65": [3.11, 8.83, 5.13], "O66": [4.48, 4.62, 7.97], "O67": [5.93, 1.95, 5.16], "O68": [1.47, 3.31, 10.19], "O69": [11.08, 9.4, 8.26], "O70": [7.42, 7.37, 10.6], "O71": [0.76, 1.85, 5.85], "O72": [6.83, 3.38, 8.17], "O73": [10.47, 2.99, 1.45], "O74": [3.44, 2.48, 2.37], "O75": [6.36, 2.54, 10.73], "O76": [8.83, 8.86, 6.69], "O77": [1.34, 1.47, 2.88], "O78": [6.04, 11.15, 10.55], "O79": [9.16, 5.91, 11.56], "O80": [8.17, 3.26, 4.29], "O81": [3.55, 10.05, 10.79], "O82": [10.08, 3.82, 6.45], "O83": [5.72, 6.71, 2.21], "O84": [4.07, 2.23, 9.29], "O85": [0.35, 7.68, 2.18], "O86": [5.6, 0.86, 1.91], "O87": [3.16, 5.25, 2.84], "O88": [2.58, 7.16, 0.89], "O89": [2.0, 10.73, 6.64], "Si90": [8.4, 0.37, 7.3], "Si91": [9.38, 7.33, 10.55], "Si92": [3.4, 1.16, 8.24], "Si93": [4.08, 9.84, 4.34], "Si94": [0.16, 4.71, 7.44], "Si95": [0.42, 7.02, 5.6], "Si96": [2.19, 9.13, 6.43], "Si97": [6.04, 4.7, 7.55], "Si98": [2.03, 2.91, 6.14], "Si99": [2.28, 10.51, 0.27], "Si100": [2.82, 5.51, 4.44], "Si101": [0.88, 1.87, 9.71], "Si102": [1.08, 6.67, 1.13], "Si103": [9.5, 8.98, 8.13], "Si104": [6.31, 7.25, 9.37], "Si105": [10.78, 8.97, 1.37], "Si106": [2.92, 0.9, 2.57], "Si107": [7.98, 2.14, 0.44], "Si108": [8.48, 7.16, 4.46], "Si109": [6.6, 3.36, 4.82], "Br110": [1.57, 3.82, 7.44]}}, "gap_in_hse06_ev": 4.27, "gap_in_r2scan_ev": 3.34, "levels": [{"charges": "+1/0", "above_valence_edge_in_hse06_ev": 3.62, "below_conduction_edge_in_hse06_ev": 0.66, "above_valence_edge_in_r2scan_ev": 2.93, "notes_on_hse06": ["Here a carrier lies mainly on the film's atoms beyond the defect's first neighbours at charge 0, in a trap that the film has anyway or that the defect made."]}, {"charges": "0/−1", "above_valence_edge_in_hse06_ev": 3.03, "below_conduction_edge_in_hse06_ev": 1.24, "above_valence_edge_in_r2scan_ev": 2.39, "notes_on_hse06": ["Here a carrier lies mainly on the film's atoms beyond the defect's first neighbours at charge 0 and −1, in a trap that the film has anyway or that the defect made."]}, {"charges": "+1/−1", "above_valence_edge_in_hse06_ev": 3.32, "below_conduction_edge_in_hse06_ev": 0.95, "above_valence_edge_in_r2scan_ev": 2.66, "notes_on_hse06": ["Here a carrier lies mainly on the film's atoms beyond the defect's first neighbours at charge −1, in a trap that the film has anyway or that the defect made."]}], "states_in_hse06": [{"charge": "+1", "unpaired_electrons": 0, "lowest_of_the_charges_tried_at_fermi_levels": "below 3.32 eV", "formation_energy_in_r2scan_ev": 4.19, "correction_included_in_hse06_ev": 0.28, "bonds_of_the_added_Br": "Si at 2.24, Si at 2.35, Hf at 2.76 Å", "unpaired_electrons_tried_in_either_method": [0], "starts": {"HSE06": 1, "r²SCAN": 11}, "largest_force_ev_per_angstrom": 0.044, "relaxed_positions_of_atoms_that_moved_over_0.15_angstrom": {"Hf3": [1.54, 3.54, 2.72], "Hf15": [4.89, 0.53, 5.71], "N24": [2.4, 3.71, 4.58], "N27": [10.08, 4.73, 8.79], "N28": [3.31, 1.76, 6.57], "N37": [0.32, 6.59, 7.17], "O45": [5.54, 10.05, 5.24], "O58": [9.96, 6.84, 4.92], "O63": [1.45, 6.24, 4.68], "O64": [0.89, 8.64, 5.71], "O65": [3.35, 8.86, 5.3], "O66": [4.57, 4.7, 8.11], "O82": [9.91, 3.94, 6.41], "Si94": [-0.34, 5.09, 7.41], "Si98": [2.13, 2.62, 5.78], "Br110": [1.83, 4.17, 7.38]}}, {"charge": "0", "unpaired_electrons": 1, "carriers": "some trapped elsewhere in the film", "formation_energy_in_r2scan_ev": 7.12, "bonds_of_the_added_Br": "Si at 2.24, Si at 2.36, Hf at 2.76 Å", "atoms_with_most_spin": [{"atom": "Hf2", "spin": 0.5, "from_the_added_atom_angstrom": 8.1, "bonds": "O at 2.04, N at 2.11, N at 2.13, O at 2.23, N at 2.33 Å"}, {"atom": "Hf18", "spin": 0.13, "from_the_added_atom_angstrom": 7.1, "bonds": "O at 1.99, N at 2.05, N at 2.06, O at 2.10, O at 2.12 Å"}], "other_minima": [{"uncorrected_energy_over_this_in_hse06_ev": 0.15, "unpaired_electrons": 1}, {"uncorrected_energy_over_this_in_hse06_ev": 0.35, "unpaired_electrons": 1}], "unpaired_electrons_tried_in_either_method": [1], "starts": {"HSE06": 5, "r²SCAN": 22}, "largest_force_ev_per_angstrom": 0.028, "relaxed_positions_of_atoms_that_moved_over_0.15_angstrom": {"Hf3": [1.52, 3.54, 2.72], "Hf15": [4.84, 0.54, 5.73], "Hf18": [6.92, 9.08, 6.43], "N24": [2.4, 3.73, 4.58], "N27": [10.07, 4.73, 8.81], "N28": [3.27, 1.76, 6.6], "N37": [0.33, 6.57, 7.19], "O42": [8.69, 8.39, 3.37], "O63": [1.45, 6.26, 4.69], "O64": [0.74, 8.64, 5.76], "O66": [4.58, 4.7, 8.09], "O82": [9.9, 3.94, 6.43], "Si94": [-0.35, 5.08, 7.43], "Si98": [2.12, 2.63, 5.79], "Br110": [1.82, 4.17, 7.39]}}, {"charge": "−1", "unpaired_electrons": 0, "carriers": "some trapped elsewhere in the film", "lowest_of_the_charges_tried_at_fermi_levels": "above 3.32 eV", "formation_energy_in_r2scan_ev": 9.51, "correction_included_in_hse06_ev": -0.07, "bonds_of_the_added_Br": "Si at 2.34, Hf at 2.77, Hf at 2.85 Å", "trapped_pairs": [{"what": "a pair of electrons", "mainly_on": [{"atom": "Si98", "share": 0.3, "from_the_added_atom_angstrom": 3.1, "bonds": "O at 1.68, N at 1.68, N at 1.74, Hf at 2.47 Å"}, {"atom": "Hf15", "share": 0.24, "from_the_added_atom_angstrom": 4.8, "bonds": "O at 2.00, N at 2.08, N at 2.26, O at 2.28, N at 2.34, Si at 2.47, O at 2.85 Å"}, {"atom": "N24", "share": 0.11, "from_the_added_atom_angstrom": 2.9, "bonds": "Si at 1.68, Si at 1.72, Hf at 2.06 Å"}]}], "other_minima": [{"uncorrected_energy_over_this_in_hse06_ev": 0.92, "unpaired_electrons": 2}], "unpaired_electrons_tried_in_either_method": [0, 2], "starts": {"HSE06": 2, "r²SCAN": 23}, "largest_force_ev_per_angstrom": 0.044, "relaxed_positions_of_atoms_that_moved_over_0.15_angstrom": {"Hf2": [8.02, 10.51, 3.09], "Hf3": [1.49, 3.53, 2.74], "Hf5": [4.44, 9.47, 9.02], "Hf6": [10.5, 0.81, 1.89], "Hf10": [8.95, 4.14, 2.8], "Hf13": [1.47, 7.19, 8.77], "Hf15": [4.09, 0.77, 5.75], "Hf18": [6.92, 9.12, 6.43], "Hf19": [0.77, 0.3, 7.23], "Hf20": [3.43, 4.2, 9.73], "N21": [4.6, 4.16, 0.46], "N24": [2.22, 3.81, 4.65], "N27": [10.24, 4.76, 8.79], "N28": [2.6, 1.9, 7.15], "N29": [10.13, 10.18, 2.51], "N30": [0.21, 7.14, 10.51], "N31": [4.44, 11.48, 8.31], "N32": [3.71, 11.38, 4.25], "N36": [6.99, 9.52, 1.55], "N37": [0.19, 6.77, 7.08], "N38": [1.92, 0.53, 9.33], "O42": [8.37, 8.51, 3.37], "O45": [6.31, 10.17, 4.58], "O47": [0.92, 9.55, 0.61], "O48": [0.08, 1.24, 11.03], "O49": [2.68, 6.07, 9.96], "O51": [7.18, -0.27, 6.66], "O53": [4.06, 6.16, 4.89], "O57": [8.86, 10.27, 8.87], "O58": [10.07, 7.22, 4.75], "O60": [9.22, 0.85, 3.59], "O63": [1.41, 6.26, 4.54], "O64": [1.47, 8.57, 5.53], "O65": [4.17, 9.28, 5.7], "O66": [4.62, 4.52, 8.19], "O67": [5.66, 1.98, 5.48], "O69": [11.21, 9.52, 8.07], "O71": [0.67, 1.71, 5.6], "O78": [5.99, 11.06, 10.39], "O79": [9.17, 6.04, 11.45], "O80": [8.01, 3.16, 4.37], "O82": [9.95, 3.97, 6.44], "O84": [4.1, 2.17, 9.48], "O87": [3.05, 5.13, 2.71], "O88": [2.57, 7.26, 1.17], "O89": [2.23, 10.75, 6.62], "Si91": [9.46, 7.44, 10.48], "Si92": [3.29, 1.18, 8.47], "Si93": [4.67, 9.99, 4.25], "Si94": [-0.26, 5.17, 7.37], "Si95": [0.53, 7.24, 5.48], "Si96": [2.65, 9.18, 6.46], "Si98": [2.22, 2.36, 5.51], "Si100": [2.77, 5.4, 4.31], "Si103": [9.65, 9.06, 8.05], "Si105": [10.68, 8.98, 1.49], "Si109": [6.44, 3.28, 4.95], "Br110": [2.04, 4.77, 7.4]}}]}